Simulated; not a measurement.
{"formula": "K4Hf5O12", "space_group": "P-3m1", "property": "refractive index and optical absorption", "method": {"name": "r²SCAN by independent particles, moved to HSE06's gap, without excitons, local fields, phonons or spin–orbit coupling", "program": "dft", "known_error": "In our tests on 54 crystals with direct gaps over 1.2 eV, it missed the refractive index measured below the gap by 3% on average, while Abbe numbers were about a quarter too high, and absorption near the edge was often only half the measured."}, "notes": ["The remaining notes are on the crystal's structure and ground state.", "The gap in r²SCAN is typically 20 to 30% too narrow, by our tests."], "structure": {"cell": {"a": 5.786, "c": 10.372}, "sites": [["K", "2c", 0, 0, 0.3221], ["K", "2d", "1/3", "2/3", 0.1126], ["Hf", "1a", 0, 0, 0], ["Hf", "2d", "1/3", "2/3", 0.4762], ["Hf", "2d", "1/3", "2/3", 0.7835], ["O", "6i", 0.1651, 0.8349, 0.8787], ["O", "6i", 0.4904, 0.5096, 0.6227]], "relaxed_in": "r²SCAN", "starting_structure": "a calculated one from the Materials Project"}, "values": {"refractive_index_at_long_wavelengths": 1.89, "electronic_permittivity": 3.57, "refractive_index_at_589_nm": 1.92, "birefringence_at_long_wavelengths": 0.004, "birefringence_at_589_nm": 0.005, "abbe_number": 43, "onset_of_direct_absorption_at_1_per_μm_eV": 5.59, "onset_above_band_gap_eV": 0.86, "onset_of_direct_absorption_at_10_per_μm_eV": 6.1, "direct_absorption_at_589_nm_per_μm": 0, "efficiency_of_an_ideal_solar_cell_0.5_μm_thick_by_direct_absorption_percent": 0.0}, "ground_state": {"method": "r²SCAN", "program": "dft", "energy_above_hull_meV_per_atom": 0, "magnetic_order": "none"}, "notes_on_the_results": {"notes": ["Every transition is moved up by 0.93 eV, which makes the least direct gap 4.73 eV, as in HSE06. That is also its band gap.", "The transition across r²SCAN's least direct gap, at Γ, is forbidden or nearly so: its Kane energy 2|p|²/m is under 0.01 eV. The first transition at that point whose mean Kane energy is 1 eV or more lies 0.98 eV higher.", "Direct absorption that is under 1 per μm, but can still matter in a thick piece, begins at the least direct gap of 4.73 eV.", "Some polarisation reaches 1 per μm at 5.55 eV, and at 5.65 eV all of them do, a spread of 0.10 eV. By axis, it is first reached at 5.65 eV across c and 5.55 eV along c.", "Up to 12 eV, the mean ε₂, smoothed, has peaks of 2.4 at 6.7 eV, 5.3 at 8.1 eV and 4.1 at 11.0 eV.", "The onsets share the error of HSE06's gap. In our tests on crystals other than halides to which it gave 4 to 6 eV, HSE06 missed 14 measured band gaps by 0.4 eV on average, nearly always too narrow, and 28 edges of absorption by as much, either way."]}, "run_times": {"this_property": ["HSE06 single point with band energies (21 atoms, 36 k-points, bands at 2 k-points): 27 s on 16 vCPUs (AMD EPYC).", "r²SCAN single point with independent-particle optics, 2 runs (21 atoms, 75 k-points): 24 s (1 k-point for the optics, 62 empty bands) and 20 min (89 empty bands) on 4 vCPUs (AMD EPYC).", "Together these used 90 vCPU-minutes."]}}